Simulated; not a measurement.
{"material": "amorphous Sb₄₄S₅₆", "family": "selector and phase-change alloys", "design": {"base": "S", "second": "Sb", "second_percent": 44, "third": null, "third_percent": 0, "fourth": null, "fourth_percent": 0}, "nominal_atomic_percent": {"S": 56.0, "Sb": 44.0}, "method": "One cell of this glass, which learned potentials quenched from the melt and DFT then relaxed. One cell's values scatter about the glass's. The melts were cooled under a load, which was chosen to bring six trial glasses near their measured densities. So fast a quench leaves more disorder than a real glass has, and the composition may really crystallise or unmix. VASP then calculated the cells in r²SCAN+rVV10 at one k-point, without spin. A cell counts as relaxed if no force is over 0.15 eV/Å. A learned potential proposes how the ions follow a strain or a field, and directions in which it slides are pinned. That can leave one cell's modulus a fifth too high. The moduli are Voigt's averages, an upper bound. Neighbours are counted within 0.4 Å of the sum of their covalent radii but not across four-membered rings, and their means are over the atoms. The mean bond length averages each kind of bond's median. The formation energy is from the elements' crystals and molecules, whose runs had their own cutoff and k-meshes, with no correction. The electrons' responses are plain r²SCAN's. The spectrum is of independent electrons on a finer mesh, with the empty bands raised by HSE06's shift. Tauc's line is fitted where α is 100,000 to 400,000 per cm. The index is at 1550 nm, from that spectrum alone. The index leaves out the defects' absorption, below the Tauc gap or under 0.25 eV in r²SCAN. A nearly gapless cell's index can be a fifth from the others'.", "check_against_measurements": {"summary": "Against measurements on chalcogenide films and glasses, this method's mean error, and its root-mean-square error in a change, were: density 3% low and 4% (32 cases, and 1 with no value); Young's modulus 14% low and 20% (32 cases); index 7% high and 11% (18 cases); dielectric constant κ 4% high and 24% (8 cases, and 2 with no value); Tauc gap 22% low and 29% (27 cases). Over amorphous materials of all sorts, they were 1% high and 2% for 50 bond lengths, and 1% high and 13% for 53 coordination numbers. Between like materials the Tauc gap did no better than predicting no change. There were too few cases to judge dielectric constant κ. No formation energy or thermal conductivity was compared.", "properties": {"density": {"bar": "met", "least_change_taken_as_resolved": "10%"}, "Young's modulus": {"bar": "missed, with an error in a change of 20%, against a bar of 13% and 44% for predicting no change", "least_change_taken_as_resolved": "22%"}, "refractive index": {"bar": "missed, with an error in a change of 11%, against a bar of 3.5% and 22% for predicting no change", "least_change_taken_as_resolved": "13%"}, "mean bond length": {"bar": "missed, with an error in a change of 2.7% among films, against a bar of 2% and 22% for predicting no change", "least_change_taken_as_resolved": "4%"}, "mean coordination number": {"bar": "missed, with an error in a change of 13% (15% among films), against a bar of 10% and 69% for predicting no change", "least_change_taken_as_resolved": "17%"}}, "failed": {"Tauc gap, between like materials": "an error in a change of 29%, against a bar of 9% and 24% for predicting no change"}}, "atoms_in_the_cell": {"S": 56, "Sb": 44}, "density_g_per_cm3": 4.191, "youngs_modulus_gpa": 16.084, "mean_coordination": 2.54, "mean_bond_length_angstrom": 2.537, "formation_energy_ev_per_atom": -0.177, "bulk_modulus_gpa": 14.005, "shear_modulus_gpa": 6.146, "failures": [], "structure_from_the_learned_potential": {"cubic_cell_side_angstrom": 14.078, "positions_angstrom": {"S": [[6.849, 9.723, 6.394], [1.058, 13.343, 11.29], [1.705, 7.788, 13.505], [4.863, 2.532, 0.402], [8.912, 9.984, 9.213], [1.531, 3.284, 5.19], [13.654, 2.351, 2.473], [0.503, 9.246, 2.121], [8.956, 12.44, 2.813], [6.468, 4.984, 7.042], [3.43, 11.553, 2.883], [10.175, 12.234, 6.151], [6.104, 9.493, 3.056], [4.89, 13.707, 5.383], [4.447, 6.356, 11.898], [10.597, 1.116, 4.406], [11.594, 0.185, 0.855], [9.398, 13.768, 11.422], [13.009, 11.367, 13.781], [12.27, 0.496, 9.118], [1.659, 11.835, 5.972], [9.689, 3.68, 10.23], [7.205, 12.814, 8.661], [11.862, 3.736, 7.374], [5.81, 9.357, 13.52], [3.06, 8.528, 4.609], [6.849, 1.974, 9.922], [4.318, 7.321, 7.708], [8.343, 7.007, 11.191], [8.793, 7.769, 1.354], [12.224, 9.187, 7.42], [5.127, 13.082, 11.54], [1.043, 6.573, 6.793], [9.41, 6.739, 7.165], [1.946, 0.754, 8.073], [3.668, 2.426, 10.822], [2.727, 0.595, 2.411], [12.221, 11.36, 10.418], [1.517, 5.995, 2.684], [5.359, 10.036, 9.633], [12.198, 6.454, 9.595], [1.276, 2.035, 13.75], [1.515, 7.697, 9.933], [13.414, 0.316, 5.626], [1.053, 4.808, 11.688], [2.356, 11.442, 14.042], [6.657, 4.744, 3.223], [11.416, 9.614, 3.823], [12.046, 3.456, 13.474], [8.374, 1.694, 0.987], [7.022, 4.205, 12.618], [7.647, 1.537, 6.606], [11.906, 7.134, 12.891], [9.735, 10.052, 12.938], [11.815, 6.094, 2.139], [4.586, 6.397, 1.397]], "Sb": [[8.955, 4.236, 4.001], [8.842, 0.646, 9.195], [11.044, 8.677, 0.566], [9.372, 4.995, 12.277], [0.569, 11.667, 1.625], [2.153, 8.536, 7.643], [1.812, 0.246, 5.652], [3.575, 9.137, 2.252], [5.344, 2.783, 6.935], [1.206, 2.37, 11.304], [9.277, 13.492, 0.586], [12.144, 3.963, 9.754], [4.01, 11.315, 5.263], [7.679, 9.926, 0.96], [13.21, 5.499, 0.178], [2.79, 5.596, 13.822], [3.98, 4.408, 9.203], [3.264, 0.656, 14.064], [1.655, 12.538, 8.922], [8.866, 4.274, 6.933], [13.145, 2.699, 4.917], [6.994, 11.5, 10.799], [13.746, 9.069, 4.473], [11.288, 2.526, 1.6], [4.572, 6.597, 5.323], [1.203, 5.129, 9.081], [6.238, 6.899, 13.707], [3.158, 8.536, 11.686], [8.181, 1.5, 4.208], [11.959, 13.645, 11.376], [7.114, 7.921, 4.728], [2.091, 3.532, 2.786], [5.129, 0.259, 9.446], [6.952, 8.479, 8.523], [13.526, 6.139, 4.025], [10.193, 8.643, 10.866], [0.724, 11.064, 12.156], [4.886, 3.246, 4.035], [11.902, 6.586, 7.16], [11.137, 12.783, 3.962], [12.889, 12.35, 8.196], [5.193, 0.474, 3.09], [6.787, 1.811, 13.088], [10.241, 9.755, 6.071]]}}, "structure_relaxed_by_dft": {"cubic_cell_side_angstrom": 14.151, "positions_angstrom": {"S": [[6.788, 9.661, 6.427], [1.013, 13.159, 11.233], [1.862, 8.09, 13.563], [5.239, 2.362, 0.444], [8.839, 10.05, 9.263], [1.565, 3.399, 5.197], [13.864, 2.545, 2.483], [0.258, 9.283, 2.164], [9.394, 12.34, 2.686], [6.524, 5.057, 7.003], [3.458, 11.622, 2.862], [10.051, 12.19, 6.168], [6.129, 9.561, 3.162], [4.869, 13.814, 5.396], [4.693, 6.379, 11.972], [10.77, 1.029, 4.489], [12.166, 0.348, 0.999], [9.371, 13.786, 11.375], [12.359, 11.435, 0.226], [12.369, 0.449, 9.192], [1.649, 11.941, 5.877], [9.673, 3.586, 10.348], [7.196, 12.978, 8.625], [11.77, 3.695, 7.324], [5.792, 9.363, 13.693], [3.027, 8.617, 4.616], [6.906, 2.096, 9.968], [4.231, 7.237, 7.737], [8.226, 7.03, 11.223], [8.764, 7.851, 1.398], [12.208, 9.14, 7.518], [5.154, 13.309, 11.597], [0.852, 6.483, 7.238], [9.368, 6.685, 7.167], [1.987, 0.562, 8.184], [3.785, 2.54, 10.788], [2.848, 0.642, 2.353], [12.094, 11.322, 10.187], [1.428, 6.106, 2.707], [5.281, 10.313, 9.483], [12.169, 6.275, 9.717], [1.541, 2.299, 13.747], [1.601, 8.015, 10.199], [13.536, 0.432, 5.739], [0.995, 4.741, 11.119], [1.847, 11.789, 0.164], [6.691, 4.706, 3.366], [11.349, 9.46, 3.969], [12.113, 3.647, 13.513], [8.883, 1.354, 0.958], [7.673, 4.199, 13.385], [7.626, 1.547, 6.528], [12.135, 7.46, 12.968], [9.693, 10.099, 12.948], [11.897, 6.184, 2.143], [4.59, 6.297, 1.358]], "Sb": [[8.989, 4.112, 4.027], [8.813, 0.68, 9.173], [11.125, 8.947, 0.579], [9.642, 5.155, 12.243], [0.026, 11.734, 1.845], [2.081, 8.513, 7.91], [1.864, 0.252, 5.718], [3.683, 9.226, 2.281], [5.282, 2.935, 7.037], [1.33, 2.292, 11.298], [10.12, 13.246, 0.489], [12.088, 3.797, 9.723], [4.043, 11.441, 5.24], [7.671, 9.962, 0.999], [13.302, 5.735, 0.165], [2.971, 5.882, 13.643], [4.067, 4.699, 9.19], [3.406, 0.709, 14.081], [1.552, 12.382, 8.919], [8.862, 4.143, 6.976], [13.256, 2.781, 4.91], [6.959, 11.694, 10.752], [13.723, 9.082, 4.538], [11.368, 2.609, 1.513], [4.449, 6.654, 5.306], [1.329, 4.461, 8.565], [6.34, 6.897, 13.777], [3.081, 9.294, 11.765], [8.355, 1.308, 4.208], [11.947, 13.492, 11.335], [7.068, 7.871, 4.756], [2.061, 3.67, 2.765], [5.07, 0.472, 9.53], [6.861, 8.584, 8.645], [13.534, 6.163, 4.034], [10.085, 8.64, 10.908], [0.698, 10.931, 12.321], [4.869, 3.259, 4.152], [11.824, 6.544, 7.274], [11.328, 12.755, 4.152], [12.86, 12.435, 8.095], [5.256, 0.563, 3.096], [7.266, 1.762, 13.222], [10.188, 9.687, 6.204]]}}, "run_times": ["melt and quench on a learned NEP in LAMMPS, and an anneal on PET-MAD-S 1.6, 6 runs (100 atoms): 1,103 to 1,231 s each on 4 vCPUs (AMD EPYC).", "r²SCAN+rVV10 relaxation in VASP, 6 runs (100 atoms): 849 to 1,474 s each on 16 vCPUs (AMD EPYC).", "r²SCAN response to a field in VASP, 3 runs (100 atoms): 800 to 1,386 s each on 16 vCPUs (AMD EPYC, Intel Xeon).", "r²SCAN+rVV10 force constants in VASP, 3 runs (100 atoms): 394 to 613 s each on 16 vCPUs (AMD EPYC, Intel Xeon).", "r²SCAN+rVV10 elastic constants in VASP, 6 runs (100 atoms): 639 to 1,072 s each on 16 vCPUs (AMD EPYC, Intel Xeon).", "HSE06 levels in VASP, 4 runs (100 atoms): 125 to 227 s each on 16 vCPUs (AMD EPYC, Intel Xeon).", "r²SCAN optical spectrum in VASP, 4 runs (100 atoms): 391 to 460 s each on 16 vCPUs (AMD EPYC, Intel Xeon).", "r²SCAN response to a field in VASP, with no result: 102 s on 16 vCPUs (AMD EPYC)."]}